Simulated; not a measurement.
{"formula": "ZrGeTe4", "space_group": "Cmc2_1", "property": "the gap, split-off energies, and Rashba and valley splittings of an insulator", "method": {"name": "a study of the band edges with spin–orbit coupling, starting from the crystal as relaxed in r²SCAN+rVV10", "program": "dft", "settings": {"functional": "r2SCAN"}, "run_in": "r²SCAN with spin–orbit coupling", "as_run": ["The DFT code calculated the crystal again in r²SCAN with spin–orbit coupling, self-consistently and with no atom moved."], "in_general": "The DFT code finds the band edges self-consistently with spin–orbit coupling, on the ground state's structure. A Rashba or other linear coefficient is half the slope at which the spins' branches part, from where time reversal joins them. In r²SCAN, split-off energies lie typically 5% under the measurements in Carrier and Wei (arXiv:cond-mat/0403409). One giant Rashba splitting matches Sakano's photoemission (arXiv:1205.3005). The gaps are too narrow. The DFT code gives the levels and spins. Our own scripts take their differences and slopes, and take the crystal field out of a split-off energy by Hopfield's model."}, "notes": ["The DFT code calculated the crystal again in r²SCAN with spin–orbit coupling, self-consistently and with no atom moved."], "values": {"band_gap_with_spin–orbit_coupling_in_r²SCAN_in_eV": 0.38, "split-off_energy_of_the_valence_edge_in_r²SCAN_in_eV": null, "spin_splitting_at_the_valence_edge_in_r²SCAN_in_meV": 15, "linear_coefficient_of_the_valence_edge's_spin_splitting_in_r²SCAN_in_eV_Å": 0.37, "share_of_Rashba's_pattern_in_the_valence_edge's_spins_in_r²SCAN_in_%": 50, "share_of_the_valence_edge's_spins_on_one_axis_in_r²SCAN_in_%": 100, "overall_share_of_the_valence_edge's_spins_on_one_axis_in_r²SCAN_in_%": 100, "split-off_energy_of_the_conduction_edge_in_r²SCAN_in_eV": null, "spin_splitting_at_the_conduction_edge_in_r²SCAN_in_meV": 3, "linear_coefficient_of_the_conduction_edge's_spin_splitting_in_r²SCAN_in_eV_Å": null, "share_of_Rashba's_pattern_in_the_conduction_edge's_spins_in_r²SCAN_in_%": null, "share_of_the_conduction_edge's_spins_on_one_axis_in_r²SCAN_in_%": null, "overall_share_of_the_conduction_edge's_spins_on_one_axis_in_r²SCAN_in_%": null, "valley_splitting_of_the_valence_edge_in_r²SCAN_in_meV": 0}, "structure": {"cell": {"a": 4.007, "b": 16.194, "c": 11.078}, "sites": [["Zr", "4a", 0, 0.1529, 0], ["Ge", "4a", 0, 0.2716, 0.1911], ["Te", "4a", 0, 0.1208, 0.7264], ["Te", "4a", 0, 0.2217, 0.4233], ["Te", "4a", 0, 0.3994, 0.6859], ["Te", "4a", 0, 0.4815, 0.4698]], "relaxed_in": "r²SCAN+rVV10", "starting_structure": "a measured one from the Crystallography Open Database"}, "notes_on_the_results": {"notes": ["Band gap with the coupling: 0.38 eV, indirect, from a point near k = (0.01, 1, 0) to a point near k = (0.01, 0.02, 0.48), against 0.48 eV without it. At the valence edge's k-point the direct gap is only 93 meV wider. Here k is in the reciprocal axes of the conventional cell.", "Without the coupling, the valence edge at the zone-boundary point k = (0, 1, 0) has three levels within 415 meV. With it, the second pair of levels there lies 220 meV lower than the first, and the third 563 meV lower. The closest fit to one threefold level has a split-off energy of 351 meV. That doesn't count as a value, since levels so far apart may be unrelated, and fit by chance.", "Without the coupling, the conduction edge isn't a threefold level that lies clear of the other bands, so it gets no split-off energy.", "Spins at the valence edge: the band's two branches lie 15 meV apart. The edge lies 0.022 Å⁻¹ from the zone-boundary point k = (0, 1, 0), where time reversal makes them meet, and 2.4 meV higher than the band there. Near that point they part by 2αk, with a linear coefficient α of 0.37 eV Å along [1 0 0] and next to nothing across it. The spins keep mostly to one axis, along [0 1 0]. Their component along it makes up 100% of their squared length, with each direction of k weighted by its splitting squared. Rashba's pattern makes up 50% of the spins' squared length, with the same weights.", "Spins at the conduction edge: the band's two branches lie 3.3 meV apart. The edge lies 0.018 Å⁻¹ from the zone-boundary point k = (0, 0, 0.5), where time reversal makes them meet, and under 1 meV lower than the band there. At that point the level is fourfold, or nearly, so no one linear coefficient describes it. In the directions that were tried, a step of 0.004 Å⁻¹ parts the two levels nearest the gap as an α of up to 0.09 eV Å would, which doesn't count."]}, "run_times": {"this_calculation": ["r²SCAN single point, 2 runs (12 atoms): 9 s (24 k-points) and 18 s (120 k-points) on 4 vCPUs (AMD EPYC).", "r²SCAN single point with band energies (12 atoms, 81 k-points, bands at 100 k-points): 24 s on 16 vCPUs (AMD EPYC).", "r²SCAN single point with band energies (12 atoms, 81 k-points, bands at 18 k-points): 30 s on 4 vCPUs (AMD EPYC).", "r²SCAN+SOC single point with band energies (12 atoms, 81 k-points, with a search for the band edges over many further k-points): 99 s on 16 vCPUs (AMD EPYC).", "Together these used 37 vCPU-minutes."]}}